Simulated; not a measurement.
{"formula": "MgFe4P12O36", "space_group": "P1", "property": "orbital make-up of the electronic states", "method": {"name": "r²SCAN+U (U = 2.5 eV on Fe), with Löwdin's projections of the states", "program": "our DFT code", "known_error": "In our tests on eleven compounds of Cr to Ni, VASP's U, which acts on other orbitals than our DFT code's, gave the d states 1 to 9 points more of the valence edge, in one made the lowest empty state another band's, and moved the d states' centre up by up to 0.4 eV and the anion's p down by up to 0.6 in the five where those were compared, while another choice of orbitals often changes a share by 10 to 60% of itself."}, "notes": ["Our DFT code projects the states on free atoms' orbitals, made orthogonal by Löwdin's method, and our own script averages over energy, so counts and shares are approximate.", "A shell's centre is the mean energy of the middle 80% of its filled states, over all its element's atoms, and its marks are the means around their 10% and 90% points. Its count includes its share of the bonds, so a formally empty shell has one too.", "Energies are from the Fermi level, and states are counted down to −12 eV. A shell may have gaps between its marks, so its centre is a mean and needn't be a level. Weight in a distant band can pull a mark far out, and the centre too.", "The U lowers the filled states of the shell that it acts on and raises the empty ones, so these figures depend on its size.", "Densities of states are of both spins, and are converged to about 5%, except beside narrow peaks and in dips. Those at the Fermi level are averaged over about 0.1 eV, so beside a steep edge they take in its tail.", "The rest of the states lies in shells that aren't named, such as most elements' outer s, or in no orbital, as between the atoms. Most metals' empty p shells aren't projected on, so their neighbours' counts and shares take in part of that weight.", "The remaining notes are on the crystal's structure and ground state.", "r²SCAN+U can choose the wrong magnetic order, or give one to a crystal that really has none."], "caution": "Some of these results are doubtful; see the notes after them.", "structure": {"cell": {"a": 8.446, "b": 8.535, "c": 8.649, "alpha": 91.36, "beta": 90.59, "gamma": 90.59}, "sites": [["Mg", "1a", -0.0034, 0.0041, 0.0037], ["Fe", "1a", 0.2284, 0.021, 0.7304], ["Fe", "1a", 0.4774, 0.5108, 0.5371], ["Fe", "1a", 0.7063, 0.244, 0.0459], ["Fe", "1a", 0.9734, 0.7207, 0.2418], ["P", "1a", 0.0352, 0.3476, 0.193], ["P", "1a", 0.0529, 0.69, 0.8256], ["P", "1a", 0.1445, 0.0698, 0.338], ["P", "1a", 0.1662, 0.3896, 0.7099], ["P", "1a", 0.3137, 0.5485, 0.1956], ["P", "1a", 0.3769, 0.0565, 0.0848], ["P", "1a", 0.5341, 0.8838, 0.5816], ["P", "1a", 0.5489, 0.5671, 0.9372], ["P", "1a", 0.6474, 0.1734, 0.4441], ["P", "1a", 0.661, 0.8584, 0.077], ["P", "1a", 0.8134, 0.6909, 0.5746], ["P", "1a", 0.8772, 0.1975, 0.7093], ["O", "1a", 0.004, 0.7539, 0.982], ["O", "1a", 0.0383, 0.9663, 0.2372], ["O", "1a", 0.0736, 0.2427, 0.3386], ["O", "1a", 0.1247, 0.5188, 0.8426], ["O", "1a", 0.161, 0.7908, 0.7369], ["O", "1a", 0.1784, 0.0301, 0.499], ["O", "1a", 0.2068, 0.3995, 0.1395], ["O", "1a", 0.2083, 0.6799, 0.241], ["O", "1a", 0.2405, 0.0041, 0.9826], ["O", "1a", 0.2467, 0.256, 0.7826], ["O", "1a", 0.2448, 0.4674, 0.5773], ["O", "1a", 0.309, 0.0948, 0.2519], ["O", "1a", 0.3916, 0.5917, 0.0358], ["O", "1a", 0.4353, 0.4947, 0.3078], ["O", "1a", 0.4488, 0.7435, 0.5148], ["O", "1a", 0.4627, 0.971, 0.714], ["O", "1a", 0.4742, 0.1895, 0.0327], ["O", "1a", 0.4881, 0.9124, 0.1251], ["O", "1a", 0.5009, 0.5295, 0.7749], ["O", "1a", 0.5386, 0.2846, 0.5246], ["O", "1a", 0.5694, 0.0014, 0.4445], ["O", "1a", 0.6204, 0.742, 0.9362], ["O", "1a", 0.6614, 0.4694, 0.0246], ["O", "1a", 0.6982, 0.2016, 0.2833], ["O", "1a", 0.7089, 0.5567, 0.5241], ["O", "1a", 0.7087, 0.8354, 0.6324], ["O", "1a", 0.7373, 0.7754, 0.2065], ["O", "1a", 0.7533, 0.9947, 0.0145], ["O", "1a", 0.752, 0.2569, 0.8129], ["O", "1a", 0.8051, 0.1456, 0.5458], ["O", "1a", 0.8928, 0.6469, 0.7348], ["O", "1a", 0.9376, 0.7455, 0.4683], ["O", "1a", 0.9392, 0.4833, 0.2411], ["O", "1a", 0.9663, 0.2403, 0.0674], ["O", "1a", 0.9767, 0.0665, 0.7722], ["O", "1a", 0.9925, 0.3353, 0.6541]], "relaxed_in": "r²SCAN+U (U = 2.5 eV on Fe)", "starting_structure": "a calculated one from the Materials Project"}, "values": {"filled_shells": {"Fe 3d": {"electrons_per_atom": 5.8, "centre_eV": -5.67, "lower_mark_eV": -8.8, "upper_mark_eV": -1.6}, "P 3p": {"electrons_per_atom": 1.0, "centre_eV": -7.55, "lower_mark_eV": -10.9, "upper_mark_eV": -4.0}, "O 2p": {"electrons_per_atom": 4.8, "centre_eV": -5.19, "lower_mark_eV": -8.7, "upper_mark_eV": -2.9}}, "states_at_the_fermi_level_per_eV_per_atom": 0.27, "mean_states_per_eV_per_atom_in_ranges_from_the_fermi_level": {"−1.5 to 0 eV": 0.025, "−0.3 to 0 eV": 0.13, "0 to 0.3 eV": 0.063, "0 to 1.5 eV": 0.05}, "shares_at_the_fermi_level_percent": {"Fe 3d": 91, "O 2p": 7, "P 3p": 1, "the rest": 1}, "states_at_the_fermi_level_per_eV_per_atom_of_its_element": {"Fe 3d": 3.29, "P 3p": 0.009, "O 2p": 0.029}}, "ground_state": {"method": "r²SCAN+U", "program": "our DFT code", "energy_above_hull_meV_per_atom": 24, "magnetic_order": "ferrimagnetic", "kind_of_order_is_decided_in_this_method": false}, "notes_on_the_results": {"notes": ["What a shell has below the lowest energy that is counted, as in the 2s bands of N, O and F, is left out, so its count can be short. That limit may run through a band here, so the marks and centres of P 3p may depend on it.", "Within 1.5 eV of the Fermi level the density of states, per eV and atom and averaged over about 0.1 eV, is highest (0.29) at +0.80 eV. It stays above half of that from +0.68 to +0.88 eV. Unaveraged, it is under 0.002, as in a gap or a very light band, from about −2.07 to −0.07 eV.", "The remaining notes are on the crystal's structure and ground state.", "The magnetic order is undecided, since the lowest states are too close to rank with confidence.", "The electrons with a U may settle in several states, and this is the lowest that a search found in this cell.", "The ground state's Fermi level lies less than 0.1 eV above a gap of about 2.0 eV, with 2 electrons between them for every 53 atoms, and less than 0.1 eV below a gap of about 0.7 eV, with 1 hole between them for every 53 atoms. A functional without exact exchange, or a high symmetry, can spread out a carrier that the real crystal traps.", "The crystal comes out as a metal with its U, which suits insulators: a U favours moments, and an order of charges or orbitals that would open a gap can be missed."]}, "run_times": {"this_property": ["Our DFT code, r²SCAN+U single point with density of states (53 atoms, 80 k-points, 8×8×8 k-mesh for the density of states, spin-polarised): 30 min on 16 vCPUs (AMD EPYC)."]}}